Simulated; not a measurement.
{"property": "binding of a point defect to a dislocation", "host": "GaN", "host_structure": "wurtzite", "dislocation": "perfect basal screw dislocation", "burgers_vector": "1/3⟨11-20⟩, 3.18 Å long", "line": "⟨11-20⟩", "form": "shuffle set, in the middle of a six-membered ring (rings as seen along the line)", "defect": "Cr in place of Ga", "series": ["Substitutes for Ga, and its vacancy, at the perfect basal screw dislocation (shuffle set) in GaN, by defect", "Cr in place of Ga at the dislocations of GaN, by dislocation"], "definition": "The defect's energy in the perfect crystal less that at its best place found at the core, each over the same cell without it, so that a positive value means attraction. The defect is defined by the atoms added and removed, and may take any shape. The main value has the Fermi level at the middle of each method's own gap, and on each side the charge that HSE06 makes stable there, among those found. The cores' own bands keep their filling.", "cell": "A periodic cell of 576 atoms, 12.7 Å long along the line, has two straight dislocations of opposite sign. Each lies 16 Å from the nearest other, and the cell was strained to cancel its mean stress, except along the line. They were begun undissociated, and the cell is too small for widely split partials. One dislocation takes the defect.", "method": "Plane-wave PAW DFT in our DFT code, at 0 K, with no vibrations or spin–orbit coupling. Every run has a cutoff of 330 eV (the middle of its fade, and below the program's default for many elements) and Gaussian smearing of 0.01 eV. r²SCAN relaxed the structures, at its own lattice. The values in HSE06 and a dielectric-dependent r²SCAN hybrid (18.4% exact exchange, which is 1/ε∞ in r²SCAN) are single points on those. Each supercell's energy follows our DFT code's search for lower electronic states, magnetic ones included. The reference is a perfect supercell of 576 atoms with the same length along the line. Forces are under 0.02 eV/Å, at the k-point (¼, ¼, ¼). Charged cells have Kumagai and Oba's correction, with r²SCAN's static permittivity (a mean of 9.9), and the two cells are aligned by the potential at the atoms farthest from the cores. A charge counts only where our own test finds its carriers bound to the defect, and not spread through the cell or along a core. A carrier that only a hybrid's own relaxation would trap is missed.", "search": "At the core the learned potential PET-OMat made 57 relaxations, from unlike sites and from random leaps. At each charge of the main search another learned potential relaxed 34 starts. DFT relaxed 13 structures: the lowest of those and some sites picked for their strain or bonding, and at other charges its own lowest. The perfect crystal was searched likewise, with 4 in DFT.", "known_errors": "This kind of calculation missed its small check against measurements. In Si, r²SCAN binds neutral O 44% and neutral B 90% more strongly than measured, and neutral Au 53% more weakly, though measurements average over sites. A weaker check of sites, mostly against images of nitride alloys, passed with 9 of 10: in eight cases in GaN, AlN and diamond (four from one experiment) r²SCAN puts the solute on the observed side of the core, as its size alone would, and in GaN it picks the dislocation that gathers more Al, but not the one that gathers more Mg. Binding energies in other hosts, and the charge levels, are unchecked. In 15 repeats, a cell with 1.8 times the atoms changed r²SCAN's binding by 0.025 eV (3%) on average, and by up to 0.08 eV (20%) for a charged dopant in GaAs. In 5, a longer line changed it by 0.016 eV (1%) on average. In 29 random cases, two searches from different seeds, one twice as wide and neither with exchanges of atoms, gave main values within 0.05 eV in 25. For a vacancy and an interstitial in SiC they differed by 0.6 and 0.7 eV (19 and 66%). In 6 cases the energy at some charge differed by over 0.1 eV, so the other charges and the levels are less sure. On 67 bindings in 14 semiconductors, r²SCAN in VASP differed by 0.024 eV (2%) on average, and at most by 0.18 eV (43%), for Cu in InP. That leaves out five in which VASP ended in another spin state, and those in which it gave no value. In 58 tests of r²SCAN, PBEsol and RPBE on small cells, these settings gave forces within 0.5% of those at 600 eV with the default cores.", "charge": {"at_the_core": 0, "in_the_perfect_crystal": 1}, "binding_energy_eV": {"r²SCAN": 0.47, "HSE06": 0.66, "dielectric-dependent r²SCAN hybrid": 0.82}, "agreement": "All find attraction. They span 0.35 eV, or 54% of their mean size.", "by_charge": {"+2": {"r²SCAN at the core": "4 N at 1.72–1.88 Å, 1.0 μB", "r²SCAN in the perfect crystal": "not calculated"}, "+1": {"r²SCAN at the core": "4 N at 1.80–2.05 Å, 2.0 μB", "r²SCAN in the perfect crystal": "4 N at 1.88–1.89 Å, 2.0 μB", "binding_eV": {"r²SCAN": 0.34, "HSE06": 0.31}}, "0": {"r²SCAN at the core": "4 N at 1.92–2.14 Å, 3.0 μB", "r²SCAN in the perfect crystal": "4 N at 1.96–1.98 Å, 3.0 μB", "binding_eV": {"r²SCAN": 1.1, "HSE06": 1.07}}, "−1": {"r²SCAN at the core": "4 N at 2.05–2.17 Å, 4.0 μB", "r²SCAN in the perfect crystal": "4 N at 2.00–2.07 Å, 4.0 μB, and metastable, as freeing carriers to a band gains 0.35 eV"}}, "charge_levels": {"about": "Transitions between the charges that count, in eV above the perfect crystal's valence edge, so with no shallow, hydrogen-like ones. HSE06 has only the charges that r²SCAN makes stable, or nearly so, in or near its gap, at the core or in the crystal. The core's are given only within the window in which the clean core stays neutral, as judged by the clean array's bands and by opening a bond to trap two carriers, with like trials of one. Here it's narrowed by a deeper trap, which separate runs found by relaxing a guest's charged form without the guest.", "r²SCAN": {"crystal's_gap": 2.37, "in_the_perfect_crystal": {"+1/0": 1.82}, "window": [0.16, 2.15], "at_the_core": {"+2/+1": 0.21, "+1/0": 1.06}, "binding_eV_with_the_Fermi_level_at_the_window's_ends": [0.39, 1.1]}, "HSE06": {"crystal's_gap": 3.21, "in_the_perfect_crystal": {"+1/0": 2.01, "0/−1": 3.05}, "window": [0.24, 2.98], "at_the_core": {"+2/+1": 0.41, "+1/0": 1.25, "0/−1": 2.48}, "binding_eV_with_the_Fermi_level_at_the_window's_ends": [0.47, 1.57]}}, "by_place": {"about": "r²SCAN's binding at each unlike place that it relaxed, with the charge 0 there and in the perfect crystal.", "columns": ["x from the core's middle (Å)", "y", "the clean site's volume (% over the crystal's)", "nearest atoms", "binding (eV)"], "rows": [[-0.7, 1.7, 2.1, "4 N at 1.92–2.14 Å", 1.1], [0.9, -0.9, 2.1, "4 N at 1.99–2.09 Å", 1.04], [-1.7, -0.7, 0.2, "4 N at 1.90–2.17 Å", 1.02], [2.0, 1.7, -0.8, "4 N at 1.96–1.99 Å", 0.53], [-9.1, 6.9, 0.0, "4 N at 1.96–1.98 Å", 0.02, "between the dislocations"]]}, "structures_in_r²SCAN": {"about": "Of the main states. Atoms are given in Å from the guest, with z along the line, and at the core y normal to (0001). The crystal's nearest neighbours are 1.95 Å apart. A Löwdin charge depends on its basis, and suits only a comparison of the two places.", "clean_core": {"period_ang": 3.18, "in_6.37_ang_of_line": {"rings_of_3_4_5_or_7_atoms": {}, "atoms_without_their_four_usual_neighbours": {}}, "shortest_and_longest_bonds_ang": {"Ga–N": [1.9, 2.14]}, "least_and_greatest_bond_angle_deg": [91, 130]}, "at_the_core": {"ang_from_the_core's_middle": 1.8, "clean_site's_Voronoi_volume_percent_over_the_crystal's": 2.1, "clean_site's_neighbours": {"N": 4}, "electron's_potential_energy_at_the_clean_site_over_the_far_atoms'_eV": -0.28, "nearest_atoms": "4 N at 1.92–2.14 Å", "ang_off_its_site": 0.22, "host_atoms_that_moved_over_0.3_bonds": 0, "Lowdin_charge_e": 1.28, "moment_added_to_the_cell_muB": 3.0, "guest's_Hirshfeld_moment_muB": 2.71, "atoms": ["Cr 0.00 0.00 0.00", "N -1.05 -0.52 -1.51", "N -0.09 1.99 -0.21", "N 1.71 -0.54 -0.95", "N -1.22 -0.58 1.66", "Ga 2.69 0.12 0.68", "Ga -1.06 -2.45 -0.89", "N 1.63 -0.53 2.24", "Ga -0.16 0.10 3.07", "Ga -1.06 2.65 1.38", "Ga -2.89 0.13 -1.38", "N -0.05 -3.09 0.84", "Ga 1.72 2.67 -0.59", "Ga -0.08 0.10 -3.30", "Ga -1.04 2.66 -1.77", "Ga 1.72 -2.48 1.60", "Ga 1.74 -2.47 -1.61", "Ga -2.97 0.12 1.79"]}, "in_the_perfect_crystal": {"nearest_atoms": "4 N at 1.88–1.89 Å", "ang_off_its_site": 0.02, "host_atoms_that_moved_over_0.3_bonds": 0, "Lowdin_charge_e": 1.35, "moment_added_to_the_cell_muB": 2.0, "guest's_Hirshfeld_moment_muB": 1.85, "charge_correction_eV": 0.1, "atoms": ["Cr 0.00 0.00 0.00", "N 1.78 -0.60 0.00", "N -0.89 -0.60 1.54", "N -0.89 -0.60 -1.54", "N 0.00 1.89 0.00", "Ga -0.92 -2.60 1.59", "Ga 1.84 -2.60 0.00", "Ga -0.92 -2.60 -1.59", "Ga 2.76 0.03 1.61", "Ga 0.02 0.03 -3.20", "Ga 2.76 0.03 -1.61", "Ga 0.02 0.03 3.20", "Ga -2.78 0.03 1.58", "Ga -2.78 0.03 -1.59", "Ga -0.93 2.61 -1.61", "Ga -0.93 2.61 1.61", "Ga 1.86 2.61 0.00", "N 0.00 -3.21 0.00"]}}, "run_times": ["r²SCAN relaxation of the host alone in the dipole's cell, with a search for lower electronic states, in our DFT code (576 atoms): 417 s on 32 vCPUs (AMD EPYC).", "a search of a defect's sites and shapes, with the learned potential PET-OMat, 2 runs (576 atoms): 168 to 264 s each on 16 vCPUs (AMD EPYC).", "r²SCAN relaxation of the defect in the dipole's cell, with a search for lower electronic states, in our DFT code, 13 runs (576 atoms): 52 to 122 s each on one H100.", "relaxations with a learned potential, and not DFT, 7 runs (576 atoms): 3 to 12 s each on one shared H100.", "r²SCAN relaxation of the host after the guest has left, in the dipole's cell, with a search for lower electronic states, in our DFT code (576 atoms): 31 s on one H100.", "HSE06 single point of the defect in the dipole's cell, with a search for lower electronic states, in our DFT code, 4 runs (576 atoms): 85 to 182 s each on one H100.", "HSE06 single point of the host alone in the dipole's cell, with a search for lower electronic states, in our DFT code (576 atoms): 57 s on one H200.", "r²SCAN relaxation of carriers that the clean core traps, in the dipole's cell, with a search for lower electronic states, in our DFT code, 4 runs (576 atoms): 450 to 2,179 s each on 32 vCPUs (AMD EPYC, Intel Xeon).", "dielectric-dependent r²SCAN hybrid single point of the defect in the dipole's cell, with a search for lower electronic states, in our DFT code (576 atoms): 217 s on one H100.", "dielectric-dependent r²SCAN hybrid single point of the host alone in the dipole's cell, with a search for lower electronic states, in our DFT code (576 atoms): 71 s on one H200.", "r²SCAN relaxation of the host alone in the perfect supercell, with a search for lower electronic states, in our DFT code (576 atoms): 513 s on 32 vCPUs (AMD EPYC).", "r²SCAN relaxation of the defect in the perfect supercell, with a search for lower electronic states, in our DFT code, 4 runs (576 atoms): 50 to 153 s each on one H100.", "HSE06 single point of the defect in the perfect supercell, with a search for lower electronic states, in our DFT code, 3 runs (576 atoms): 72 to 356 s each on one H100.", "HSE06 single point of the host alone in the perfect supercell, with a search for lower electronic states, in our DFT code (576 atoms): 57 s on one H200.", "dielectric-dependent r²SCAN hybrid single point of the defect in the perfect supercell, with a search for lower electronic states, in our DFT code (576 atoms): 97 s on one H100.", "dielectric-dependent r²SCAN hybrid single point of the host alone in the perfect supercell, with a search for lower electronic states, in our DFT code (576 atoms): 70 s on one H200."]}